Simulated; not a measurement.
{"formula": "CaSc2Pd3", "space_group": "P4/mmm", "property": "phonon-limited electrical resistivity", "method": {"name": "Harmonic phonons and their coupling to the electrons by linear response in r²SCAN, without spin–orbit coupling, and then the Boltzmann equation, whose result our own script scales to the converged plasma energy", "program": "dft", "known_error": "In our tests it gave 0.35 to 1.6 times the measured resistivities of 37 compounds, and typically 0.85 times."}, "notes": ["The mesh of phonons stands for a supercell 13 Å wide. The electrons' smearing of 0.4 eV, with which the phonons were calculated, can hide a weak charge-density wave. For the sums over the Fermi surface, the phonons and their coupling were interpolated onto a much denser mesh.", "The resistivity that is given without an axis is the inverse of the conductivity's mean over directions, the mean free path is a mean too, and the plasma energy a root mean square.", "In our tests on 20 superconductors, λ in r²SCAN was typically 1.5 times the value inferred from experiment."], "values": {"resistivity_300K_microohm_cm": 10, "resistivity_by_axis_300K_microohm_cm": {"a": 10, "c": 11}, "resistivity_rise_300K_percent_per_K": 0.35, "resistivity_77K_microohm_cm": 2.0, "resistivity_of_8nm_wire_along_best_of_three_axes_300K_microohm_cm": 15, "current_weighted_mean_free_path_300K_nm": 11, "drude_lifetime_300K_fs": 15, "electronic_thermal_conductivity_by_wiedemann_franz_300K_W_per_m_K": 70, "plasma_energy_eV": 5.6, "plasma_energy_by_axis_eV": {"a": 5.7, "c": 5.4}, "root_mean_square_fermi_speed_1e6_m_per_s": 0.64, "states_of_both_spins_at_fermi_level_per_eV_per_atom": 0.57, "electron_phonon_coupling_lambda": 0.25, "transport_electron_phonon_coupling": 0.29, "phonon_energy_below_which_half_of_the_transport_coupling_lies_meV": 9.9, "phonon_energy_below_which_half_of_the_resistivity_at_77K_lies_meV": 9.3}, "structure": {"cell": {"a": 3.337, "c": 10.323}, "sites": [["Ca", "1a", 0, 0, 0], ["Sc", "2g", 0, 0, 0.3407], ["Pd", "1d", 0.5, 0.5, 0.5], ["Pd", "2h", 0.5, 0.5, 0.2009]], "relaxed_in": "r²SCAN", "starting_structure": "a calculated one from the Alexandria database"}, "ground_state": {"method": "r²SCAN", "program": "dft", "energy_above_hull_meV_per_atom": 0, "magnetic_order": "none"}, "notes_on_the_results": {"notes": ["In μΩ cm, the resistivity is 1207 times the transport coupling, λ_tr, over the square of the plasma energy in eV, times 0.97 for how fully 300 K excites the phonons, and times 0.97 for the rest: the current favours the states that scatter least, and the bands change within kT of the Fermi level. The rise with temperature and the value at 77 K are by Ziman's formula, which at 77 K lay 10 to 80% above the full Boltzmann equation in our tests.", "The wire is a square one along a, the best of three directions at right angles, whose walls scatter every electron diffusely. Wires in other directions may differ: in our two tests on cubic metals, they gave up to 7% more in NiAl, and about twice as much in ReO₃.", "The mean free path isn't scaled to the converged plasma energy, and its convergence with the mesh for the Fermi surface wasn't checked. With an eighth of the points on the mesh for the Fermi surface, the resistivity comes out 3% higher, and changes by up to 4% along single directions, and the wire's differs by 2%. The full mesh's density of states is within 3% of the converged one. The phonons' own mesh wasn't refined. At q = (0, 0, 0.5), q = (0.5, 0, 0.5) and q = (0.5, 0.5, 0.5) in the reciprocal axes of the cell that is given, where a distortion would double the primitive cell, the phonons are merely interpolated, so an instability there could be missed."]}, "run_times": {"this_property": ["r²SCAN single point, 2 runs (6 atoms): 6 s (100 k-points) and 24 s (726 k-points) on 4 vCPUs (Intel Xeon).", "r²SCAN relaxation (6 atoms, 324 k-points, 5 steps): 24 s on 4 vCPUs (Intel Xeon).", "r²SCAN relaxation (6 atoms, 726 k-points, 5 steps): 10 s on 16 vCPUs (Intel Xeon).", "r²SCAN DFPT electron–phonon coupling with its ground state, Boltzmann resistivity and Eliashberg equations (6 atoms, 128 k-points, 16-point q-mesh, 3,456-point fine k- and q-mesh): 42 min on 16 vCPUs (Intel Xeon).", "Together these used 11 vCPU-hours."]}}